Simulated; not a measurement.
{"formula": "BiAs3S6", "space_group": "P2_1/m", "property": "dielectric response", "method": {"name": "r²SCAN perturbation theory for the field, and r²SCAN+rVV10 finite displacements for the vibrations, at 0 K", "program": "dft", "known_error": "In our tests of r²SCAN on salts of Pb or Bi, without spin–orbit coupling, the electronic permittivity was typically 26% too low where it was over 10 (6 crystals)."}, "notes": ["The indices and the reflectance, at normal incidence, hold well below the gap and above the vibrations, and the polarisability is by Clausius and Mossotti's relation. A single permittivity is a mean over directions, and the single index and the reflectance follow from the mean electronic permittivity. The principal indices are listed lowest first, and the birefringence is their spread.", "Tensors have x along a and y in the plane of a and b, and a Born tensor is that of the atom at its site's listed position, with a row for each direction of the field. An element's sites are numbered in the structure's order.", "The listed frequencies are harmonic, at Γ and transverse, with each degenerate set given once, and a negative one is imaginary. Stability away from Γ wasn't calculated."], "caution": "Some of these results are doubtful; see the notes after them.", "values": {"static_permittivity": null, "electronic_permittivity": 12.1, "ionic_permittivity": null, "refractive_index": 3.48, "principal_refractive_indices": [2.807, 3.618, 3.906], "birefringence": 1.099, "reflectance_below_the_gap": 0.306, "electronic_polarisability_Å3_per_formula_unit": 42.7, "static_permittivity_tensor": null, "electronic_permittivity_tensor": [[12.2, 0, 1.98], [0, 15.3, 0], [1.98, 0, 8.79]], "born_charges_e": [{"site": "Bi", "mean": 5.57, "tensor": [[7.74, 0, -0.25], [0, 5.57, 0], [0.25, 0, 3.4]]}, {"site": "As1", "mean": 4.7, "tensor": [[4.99, 0, 1.25], [0, 6.85, 0], [2.66, 0, 2.28]]}, {"site": "As2", "mean": 3.59, "tensor": [[3.36, 0, 0.27], [0, 5.73, 0], [0.07, 0, 1.67]]}, {"site": "As3", "mean": 3.37, "tensor": [[2.71, 0, 1.29], [0, 5.1, 0], [0.86, 0, 2.31]]}, {"site": "S1", "mean": -2.41, "tensor": [[-2.61, 0, -0.26], [0, -3.76, 0], [-0.81, 0, -0.85]]}, {"site": "S2", "mean": -2.67, "tensor": [[-2.62, 0, 0.76], [0, -4.38, 0], [0.14, 0, -1.03]]}, {"site": "S3", "mean": -2.85, "tensor": [[-2.85, 0, -0.4], [0, -4.1, 0], [-1.1, 0, -1.59]]}, {"site": "S4", "mean": -2.93, "tensor": [[-4.41, 0, -0.32], [0, -3.04, 0], [-0.52, 0, -1.32]]}, {"site": "S5", "mean": -2.73, "tensor": [[-2.18, 0, -0.82], [0, -3.52, 0], [-0.81, 0, -2.49]]}, {"site": "S6", "mean": -3.65, "tensor": [[-4.12, 0, -1.53], [0, -4.45, 0], [-0.75, 0, -2.39]]}], "infrared_active_frequencies_cm-1": [26, 29, 51, 54, 63, 65, 71, 92, 107, 118, 128, 150, 162, 169, 200, 200, 209, 223, 229, 233, 270, 284, 286, 302, 317, 336, 374], "permittivity_that_each_adds": null, "other_optical_frequencies_cm-1": [-46, 33, 47, 50, 61, 68, 79, 87, 94, 99, 108, 120, 126, 161, 163, 184, 190, 203, 204, 236, 241, 241, 251, 261, 269, 292, 313, 316, 343, 355], "highest_polar_longitudinal_frequency_cm-1": 378}, "structure": {"cell": {"a": 11.305, "b": 3.684, "c": 11.521, "beta": 108.84}, "sites": [["Bi", "2e", 0.1751, 0.25, 0.0098], ["As", "2e", 0.3634, 0.25, 0.4468], ["As", "2e", 0.6052, 0.25, 0.1347], ["As", "2e", 0.9177, 0.25, 0.6611], ["S", "2e", 0.1402, 0.25, 0.4805], ["S", "2e", 0.2471, 0.25, 0.8016], ["S", "2e", 0.5612, 0.25, 0.4012], ["S", "2e", 0.603, 0.25, 0.9392], ["S", "2e", 0.7458, 0.25, 0.7227], ["S", "2e", 0.9775, 0.25, 0.1246]], "relaxed_in": "r²SCAN+rVV10", "starting_structure": "a calculated one from the Alexandria database"}, "ground_state": {"method": "r²SCAN+rVV10", "program": "dft", "energy_above_hull_meV_per_atom": 59, "magnetic_order": "none"}, "notes_on_the_results": {"notes": ["The least direct gap is only 1.11 eV in r²SCAN+rVV10, whose gaps are usually too narrow, and spin–orbit coupling is left out, so the electronic permittivity and the figures that follow from it may be far off.", "The static permittivity is too unsure to count as a result. A vibration at Γ is imaginary, at 46i cm⁻¹, so in r²SCAN+rVV10 the crystal would distort, unless zero-point motion or heat holds it. The ions' response holds only at a minimum. Moving the atoms along the vibration at 46i cm⁻¹ would lower the space group to P-1. As calculated, the static permittivity would be 163 along b, and from 21.0 to 86.7 in the plane of a and c, with a mean of 90.2.", "The lowest optical vibration's kinetic energy is 62% As and 37% S, and the highest one's 72% S and 28% As.", "By site, the lowest vibration's kinetic energy is 58% As1, 22% S3 and 15% S5.", "The structure's symmetry forbids piezoelectricity.", "The remaining notes are on the crystal's structure and ground state.", "Spin–orbit coupling narrows the gap in r²SCAN+rVV10 little, if at all. In our tests on such compounds of Pb, Bi or Po, that gap was typically 20 to 30% narrower than HSE06's, which may itself be too wide."]}, "run_times": {"this_property": ["r²SCAN+rVV10 finite-difference Γ-point phonons with their ground state (20 atoms, 56 k-points): 5.8 min on 16 vCPUs (AMD EPYC).", "r²SCAN DFPT permittivity and Born charges with their ground state (20 atoms, 56 k-points, further k-points of its own for the field's response): 1.9 min on 16 vCPUs (AMD EPYC).", "Together these used 2.0 vCPU-hours."]}}